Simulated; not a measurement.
{"formula": "K2Mn3(HPO3)4", "space_group": "R-3m", "property": "altermagnetism and spin splitting", "method": {"name": "r²SCAN+U (U = 1.7 eV on Mn)", "program": "dft", "known_error": "Its classing of a given order agreed with a second analysis for all 137 antiferromagnets in our tests, so it is as sure as the calculated order and structure."}, "notes": ["These values belong to the calculated collinear order, which may well not be the real one, and another order would have others.", "In the calculated order, spins are opposed in all of the Mn1–Mn2 pairs at 2.98 Å. An element's sites are numbered as they come in the structure. The real crystal's pattern can be another.", "The remaining notes are on the crystal's structure and ground state.", "In our tests on oxides of divalent Mn or Ni, the gap in r²SCAN with a U was mostly too narrow, by up to 1.8 eV.", "r²SCAN+U can choose the wrong magnetic order, or give one to a crystal that really has none."], "structure": {"cell": {"a": 5.452, "c": 35.162}, "sites": [["K", "6c", 0, 0, 0.1868], ["Mn", "3a", 0, 0, 0], ["Mn", "6c", 0, 0, 0.0847], ["H", "6c", 0, 0, 0.3438], ["H", "6c", 0, 0, 0.4019], ["P", "6c", 0, 0, 0.304], ["P", "6c", 0, 0, 0.4417], ["O", "18h", 0.1547, 0.8453, 0.5455], ["O", "18h", 0.1564, 0.8436, 0.7077]], "relaxed_in": "r²SCAN+U (U = 1.7 eV on Mn)", "starting_structure": "a measured one from the Crystallography Open Database"}, "values": {"is_altermagnet": false, "largest_spin_moment_within_a_sphere_μB": 4.31}, "ground_state": {"method": "r²SCAN+U", "program": "dft", "energy_above_hull_meV_per_atom": 0, "magnetic_order": "antiferromagnetic"}, "notes_on_the_results": {"notes": ["It isn't an altermagnet, since a translation takes one spin's atoms to the other's, which makes the two spins' bands the same at every k-point. None of the orders that were searched is one."]}}